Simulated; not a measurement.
{"material": "amorphous Al₁O₀.₆N₀.₆ on monolayer MoS₂", "family": "amorphous insulators on monolayer channels", "design": {"channel": "MoS2", "host": "Al", "guest": "Al", "share": 0.1, "nitrogen": 0.5}, "what": "one periodic stack of amorphous Al₁O₀.₆N₀.₆ and monolayer MoS₂, with two interfaces", "formula": "Al69Mo12H8N43O43S24", "method": "A stack is periodic, with one perfect trigonal prismatic sheet of 12 formula units between the two faces of a film of the insulator. The film was melted and quenched alone by the learned potential PET-MAD, with every mass set to 25 u, and four hydrogens on each face, which extra anions balance (two H₂O in an oxide). Restraints kept it within 21 Å, the anions apart, and each hydrogen on an anion near its face. That potential, with D3's dispersion, laid the sheet on the film and set the stack's height. Then r²SCAN+rVV10 relaxed its atoms for up to about eight steps at Γ, and r²SCAN at one other k-point lined up the sheet and the film's middle by the potentials at their atoms. The insulator's edges are medians over 6 cells of the glass alone, which PET-MAD quenched and r²SCAN relaxed. They are from PBE0 with 1/ε∞ of exact exchange, in one snapshot of PET-MAD's zero-point and 300 K vibrations. The sheet is cut from the 2H crystal, as r²SCAN+rVV10 relaxes that. Its edges are the free sheet's in HSE06, each moved as spin–orbit coupling moves r²SCAN's. The code is our DFT code, but for the crystal, the spin–orbit shifts and the glass's ε∞, which are VASP's.", "check_against_measurements": {"summary": "This method failed its check, against 20 barriers for holes by photoemission on MoS₂ and WS₂ of one or more layers. A change of insulator was 1.31 eV off (root mean square), where 0.5 was allowed and predicting no change gives 1.28. The values were 1.0 eV off, and the worst, one each of TiO₂ and ZnO, 2.5 eV. Three changes of channel on silica were 0.95 eV off, against 0.57. Six conduction edges by internal photoemission were from 0.4 eV too low to 1.4 eV too high. These figures are from before hydrogen was tethered to the anions in the melt. The channel's gap, which the barrier for electrons subtracts, is unchecked, as are the density, the permittivity and the bonds.", "properties": {}}, "caveats": ["The barriers rest on the dipoles of the film's faces, which the potential and the assumed amount of hydrogen set, and the standard errors leave that out. The potential feels no long-range field, and nothing keeps a film unpolarised. So a stack's barriers are for the film's middle, between faces whose own can differ by 2 eV. An insulator that is grown on a sheet may meet it quite differently, and its screening of the sheet's gap isn't included.", "A stack has a gap if r²SCAN gives it over 0.3 eV at its one k-point. The others are averaged in, and the mean is unsound if they are the majority.", "By our own rule, a cell is partly crystallised if its cations' strongest Bragg peak is over half a perfect crystal's. Glassy ones have 0.15 to 0.4 of it, and some lie between.", "The hybrid's gaps of these glasses can miss those of real films by about 2 eV either way. Silica's is 9.9 eV against a measured 8.9 (Afanas'ev and Stesmans, 2000).", "The quick quench leaves defects in some films, such as molecules of water, or silicon with under four anions."], "against_photoemission": "This very pair wasn't compared. In the check's Al₂O₃ on monolayer MoS₂, the insulator's conduction edge over the channel's valence edge is 0.31 eV above one group's measured value, and the barrier for holes is 0.61 eV below one group's measured value. In the check's Al₂O₃ on multilayer MoS₂, the barrier for holes is within 0.1 eV of the median of 2 series of measurements (whose values span 0.0 eV). Nitrogen moves the valence edge, and this design may miss by another amount.", "this_stack": {"electron_barrier_ev": 2.753, "hole_barrier_ev": -0.143, "r2scan_gap_at_one_k_point_ev": 0.111}, "mean_of_all_stacks": {"electron_barrier_ev": 1.846, "hole_barrier_ev": 0.762, "percent_with_a_gap": 87.5}, "partly_crystallised": false, "strongest_bragg_peak_of_the_cations": 0.186, "closest_pair_across_without_hydrogen": {"atoms": "S–Al", "angstrom": 2.72}, "hydrogens_on_no_anion": 0, "oxygens_with_two_or_more_hydrogens": 0, "quench_ps": 14.4, "structure_from_learned_potential": {"lattice_angstrom": [[11.0, 0.0, 0.0], [-5.5, 9.526, 0.0], [0.0, 0.0, 26.161]], "sites_fractional": [["Mo", 0.1679, 0.6657, 0.0675], ["S", 0.8343, 0.3352, 0.009], ["S", 0.8342, 0.3324, 0.1273], ["Mo", 0.3346, 0.9988, 0.0678], ["S", 0.0006, 0.6656, 0.0088], ["S", 0.0025, 0.6655, 0.1276], ["Mo", 0.1693, 0.1645, 0.0677], ["S", 0.8352, 0.8306, 0.0087], ["S", 0.834, 0.8321, 0.1283], ["Mo", 0.3354, 0.4986, 0.0672], ["S", 0.0024, 0.1643, 0.0085], ["S", 0.0018, 0.1629, 0.1259], ["Mo", 0.5011, 0.8317, 0.0677], ["S", 0.168, 0.4988, 0.0078], ["S", 0.1702, 0.5006, 0.126], ["Mo", 0.501, 0.3324, 0.068], ["S", 0.1675, 0.9974, 0.0085], ["S", 0.1693, 0.9991, 0.1276], ["Mo", 0.6679, 0.6649, 0.0683], ["S", 0.335, 0.3312, 0.0084], ["S", 0.3346, 0.3329, 0.1273], ["Mo", 0.8345, 0.9971, 0.0675], ["S", 0.5028, 0.6659, 0.0083], ["S", 0.5008, 0.6653, 0.1271], ["Mo", 0.6677, 0.1664, 0.0675], ["S", 0.3344, 0.8324, 0.0087], ["S", 0.335, 0.8322, 0.1271], ["Mo", 0.8342, 0.4997, 0.0685], ["S", 0.5011, 0.1661, 0.0082], ["S", 0.5012, 0.1657, 0.1272], ["Mo", 0.0016, 0.8317, 0.0685], ["S", 0.668, 0.4991, 0.0087], ["S", 0.6665, 0.4983, 0.1278], ["Mo", 0.0014, 0.332, 0.0673], ["S", 0.6683, 0.9992, 0.0083], ["S", 0.6681, 0.9994, 0.1268], ["Al", 0.9981, 0.1457, 0.8031], ["O", 0.5061, 0.9093, 0.5421], ["N", 0.7584, 0.6095, 0.7749], ["N", 0.7448, 0.1672, 0.5133], ["Al", 0.4236, 0.2752, 0.7052], ["Al", 0.4859, 0.0867, 0.3648], ["Al", 0.6214, 0.4601, 0.615], ["N", 0.6656, 0.3318, 0.431], ["N", 0.9801, 0.6662, 0.5856], ["Al", 0.779, 0.5487, 0.4362], ["N", 0.8002, 0.1235, 0.3887], ["N", 0.6773, 0.9626, 0.2724], ["Al", 0.6569, 0.7051, 0.778], ["O", 0.1896, 0.9904, 0.2955], ["O", 0.3525, 0.8953, 0.3512], ["O", 0.154, 0.2884, 0.8274], ["N", 0.11, 0.3991, 0.4895], ["Al", 0.6343, 0.3486, 0.2969], ["O", 0.9842, 0.8973, 0.4858], ["Al", 0.7737, 0.2119, 0.6668], ["O", 0.1679, 0.694, 0.6613], ["N", 0.4869, 0.8569, 0.6668], ["Al", 0.8375, 0.0383, 0.7106], ["N", 0.2648, 0.6571, 0.5752], ["N", 0.2251, 0.5079, 0.7006], ["N", 0.1859, 0.8266, 0.8274], ["Al", 0.6876, 0.974, 0.5207], ["N", 0.7193, 0.8933, 0.4634], ["Al", 0.124, 0.9608, 0.8125], ["O", 0.501, 0.6571, 0.7411], ["Al", 0.5999, 0.1657, 0.4699], ["Al", 0.3286, 0.8658, 0.422], ["Al", 0.0042, 0.9301, 0.3145], ["Al", 0.9087, 0.4787, 0.6092], ["O", 0.872, 0.2116, 0.8177], ["Al", 0.1966, 0.0792, 0.408], ["O", 0.7204, 0.6505, 0.5995], ["Al", 0.0534, 0.2164, 0.2592], ["O", 0.9609, 0.1121, 0.5431], ["N", 0.9803, 0.9364, 0.634], ["N", 0.7626, 0.8436, 0.7215], ["O", 0.5642, 0.8022, 0.3659], ["O", 0.856, 0.1133, 0.6454], ["O", 0.3429, 0.3415, 0.7532], ["Al", 0.9007, 0.7467, 0.6264], ["O", 0.2018, 0.8727, 0.5295], ["Al", 0.6587, 0.2337, 0.5614], ["Al", 0.3372, 0.3168, 0.8217], ["Al", 0.0671, 0.531, 0.6996], ["Al", 0.1267, 0.6328, 0.8259], ["N", 0.6628, 0.4891, 0.3476], ["N", 0.6556, 0.2085, 0.3287], ["Al", 0.4514, 0.6628, 0.8598], ["N", 0.7036, 0.0967, 0.7235], ["Al", 0.8384, 0.5792, 0.5343], ["Al", 0.8879, 0.7681, 0.7351], ["O", 0.4257, 0.3882, 0.4519], ["Al", 0.4527, 0.1639, 0.7997], ["O", 0.0645, 0.6102, 0.7595], ["O", 0.2097, 0.3661, 0.588], ["Al", 0.4231, 0.4269, 0.265], ["O", 0.3347, 0.9527, 0.6074], ["N", 0.0113, 0.0096, 0.3789], ["Al", 0.7878, 0.296, 0.3892], ["Al", 0.314, 0.1821, 0.3007], ["Al", 0.5007, 0.9882, 0.7265], ["N", 0.2361, 0.3028, 0.2822], ["N", 0.0847, 0.9024, 0.7392], ["N", 0.5377, 0.0634, 0.812], ["N", 0.5916, 0.4015, 0.679], ["N", 0.3744, 0.177, 0.3703], ["Al", 0.758, 0.4748, 0.7142], ["Al", 0.8825, 0.3292, 0.8713], ["O", 0.6321, 0.1379, 0.6182], ["O", 0.9883, 0.9936, 0.8265], ["Al", 0.07, 0.5675, 0.3453], ["Al", 0.5209, 0.3511, 0.3983], ["O", 0.8727, 0.6539, 0.6841], ["N", 0.0397, 0.7017, 0.318], ["O", 0.2381, 0.5901, 0.3339], ["Al", 0.098, 0.0409, 0.69], ["N", 0.9653, 0.4486, 0.3927], ["Al", 0.1617, 0.4703, 0.5582], ["Al", 0.5212, 0.3771, 0.5107], ["Al", 0.4234, 0.731, 0.3185], ["Al", 0.8888, 0.0124, 0.6028], ["Al", 0.7046, 0.4496, 0.816], ["Al", 0.1785, 0.8021, 0.7493], ["Al", 0.2006, 0.3209, 0.7113], ["O", 0.8796, 0.2238, 0.9212], ["O", 0.0068, 0.311, 0.2196], ["O", 0.2249, 0.1217, 0.5603], ["O", 0.7297, 0.3491, 0.7664], ["N", 0.8113, 0.7721, 0.3008], ["Al", 0.3296, 0.0425, 0.5512], ["Al", 0.4971, 0.9559, 0.6111], ["N", 0.7506, 0.7034, 0.4111], ["Al", 0.3866, 0.8852, 0.8249], ["Al", 0.9391, 0.2609, 0.5233], ["O", 0.1983, 0.9207, 0.4284], ["Al", 0.6455, 0.6672, 0.348], ["O", 0.435, 0.1274, 0.7307], ["Al", 0.3257, 0.6607, 0.6457], ["O", 0.0554, 0.4789, 0.868], ["Al", 0.2176, 0.8432, 0.3035], ["N", 0.1748, 0.3236, 0.3868], ["N", 0.2627, 0.7033, 0.4576], ["O", 0.7801, 0.4046, 0.865], ["N", 0.2862, 0.6085, 0.8201], ["N", 0.2576, 0.214, 0.6675], ["Al", 0.6424, 0.6911, 0.4711], ["O", 0.4659, 0.3884, 0.5752], ["Al", 0.29, 0.2743, 0.6016], ["Al", 0.8445, 0.6222, 0.3114], ["N", 0.5161, 0.0124, 0.4261], ["O", 0.3392, 0.8002, 0.2677], ["N", 0.4951, 0.1864, 0.5216], ["Al", 0.648, 0.9525, 0.4103], ["Al", 0.1772, 0.766, 0.5934], ["Al", 0.0817, 0.0643, 0.5183], ["Al", 0.5992, 0.7032, 0.5791], ["O", 0.7943, 0.4807, 0.2651], ["Al", 0.7951, 0.8976, 0.2604], ["N", 0.8853, 0.4092, 0.6748], ["Al", 0.1972, 0.445, 0.8576], ["N", 0.3576, 0.824, 0.7547], ["N", 0.4619, 0.5767, 0.3085], ["N", 0.4413, 0.8209, 0.8866], ["Al", 0.2284, 0.3432, 0.452], ["N", 0.026, 0.15, 0.731], ["Al", 0.7599, 0.1194, 0.316], ["O", 0.5065, 0.6713, 0.5179], ["Al", 0.3745, 0.7341, 0.5174], ["Al", 0.0762, 0.5359, 0.4533], ["N", 0.3703, 0.4701, 0.879], ["Al", 0.0838, 0.8031, 0.4787], ["Al", 0.2647, 0.4385, 0.3346], ["Al", 0.8756, 0.8894, 0.4304], ["O", 0.977, 0.3882, 0.5731], ["O", 0.493, 0.6476, 0.6333], ["Al", 0.9932, 0.1815, 0.3738], ["O", 0.1754, 0.1617, 0.4646], ["Al", 0.3359, 0.6406, 0.7533], ["N", 0.7402, 0.4172, 0.5757], ["O", 0.5167, 0.3416, 0.8214], ["O", 0.2834, 0.126, 0.822], ["O", 0.6172, 0.7403, 0.8369], ["N", 0.6805, 0.5551, 0.4975], ["Al", 0.7157, 0.1832, 0.7848], ["N", 0.9528, 0.6122, 0.4734], ["O", 0.9484, 0.2136, 0.3104], ["N", 0.4741, 0.2956, 0.2634], ["Al", 0.5847, 0.7656, 0.6875], ["O", 0.9762, 0.0239, 0.2599], ["O", 0.7219, 0.8907, 0.5744], ["H", 0.6283, 0.979, 0.2424], ["H", 0.3255, 0.7679, 0.2327], ["H", 0.8452, 0.4752, 0.2361], ["H", 0.0516, 0.3491, 0.1875], ["H", 0.8612, 0.132, 0.9112], ["H", 0.4004, 0.4411, 0.9113], ["H", 0.3696, 0.8005, 0.9146], ["H", 0.5341, 0.9, 0.8999]]}, "structure_after_r2scan": {"lattice_angstrom": [[11.0, 0.0, 0.0], [-5.5, 9.526, 0.0], [0.0, 0.0, 26.161]], "sites_fractional": [["Mo", 0.1788, 0.705, 0.0807], ["S", 0.8467, 0.3736, 0.0209], ["S", 0.8457, 0.369, 0.1398], ["Mo", 0.3463, 0.038, 0.0812], ["S", 0.011, 0.7057, 0.0223], ["S", 0.0134, 0.7031, 0.1419], ["Mo", 0.1798, 0.2033, 0.0817], ["S", 0.8456, 0.869, 0.0232], ["S", 0.8407, 0.8696, 0.1441], ["Mo", 0.3467, 0.5375, 0.0806], ["S", 0.0126, 0.2019, 0.0214], ["S", 0.0122, 0.2022, 0.1397], ["Mo", 0.5124, 0.8708, 0.0806], ["S", 0.1795, 0.5378, 0.0207], ["S", 0.1806, 0.5389, 0.139], ["Mo", 0.513, 0.3705, 0.0817], ["S", 0.177, 0.0354, 0.0224], ["S", 0.1817, 0.0385, 0.1419], ["Mo", 0.6779, 0.703, 0.0825], ["S", 0.3462, 0.3696, 0.0218], ["S", 0.3476, 0.3728, 0.1417], ["Mo", 0.8444, 0.0362, 0.0816], ["S", 0.5141, 0.7038, 0.0214], ["S", 0.5104, 0.7039, 0.1411], ["Mo", 0.6794, 0.2048, 0.0797], ["S", 0.3455, 0.8714, 0.0211], ["S", 0.346, 0.8709, 0.1404], ["Mo", 0.8457, 0.5376, 0.082], ["S", 0.5116, 0.2048, 0.0209], ["S", 0.5142, 0.2037, 0.1404], ["Mo", 0.0119, 0.8708, 0.0834], ["S", 0.6794, 0.5379, 0.0222], ["S", 0.6782, 0.536, 0.1419], ["Mo", 0.0122, 0.3699, 0.0802], ["S", 0.6797, 0.037, 0.0207], ["S", 0.6775, 0.0389, 0.1397], ["Al", 0.9934, 0.1408, 0.8018], ["O", 0.5038, 0.8999, 0.5379], ["N", 0.7541, 0.6043, 0.7732], ["N", 0.7418, 0.1594, 0.5092], ["Al", 0.4193, 0.2674, 0.7035], ["Al", 0.4818, 0.0747, 0.36], ["Al", 0.6177, 0.4512, 0.6124], ["N", 0.6653, 0.326, 0.425], ["N", 0.9761, 0.6589, 0.5826], ["Al", 0.7774, 0.5374, 0.4342], ["N", 0.7977, 0.1138, 0.3855], ["N", 0.704, 0.9678, 0.2595], ["Al", 0.6517, 0.6992, 0.7758], ["O", 0.1868, 0.9752, 0.2896], ["O", 0.3426, 0.8908, 0.3484], ["O", 0.15, 0.283, 0.8259], ["N", 0.1079, 0.3891, 0.4859], ["Al", 0.639, 0.3311, 0.2882], ["O", 0.9742, 0.8844, 0.4817], ["Al", 0.7682, 0.204, 0.6649], ["O", 0.1644, 0.6841, 0.6567], ["N", 0.4832, 0.8496, 0.6634], ["Al", 0.832, 0.0306, 0.7094], ["N", 0.2624, 0.6493, 0.5711], ["N", 0.2217, 0.5022, 0.6986], ["N", 0.181, 0.8209, 0.8264], ["Al", 0.6853, 0.9645, 0.5164], ["N", 0.7112, 0.8793, 0.4582], ["Al", 0.1183, 0.9556, 0.8114], ["O", 0.4958, 0.6508, 0.7388], ["Al", 0.5981, 0.1604, 0.466], ["Al", 0.3239, 0.8584, 0.4184], ["Al", 0.0042, 0.9253, 0.3079], ["Al", 0.9061, 0.4709, 0.6067], ["O", 0.8664, 0.2066, 0.8186], ["Al", 0.1912, 0.0701, 0.4034], ["O", 0.717, 0.6413, 0.5963], ["Al", 0.0542, 0.2157, 0.2563], ["O", 0.9556, 0.1023, 0.5399], ["N", 0.9769, 0.9291, 0.6317], ["N", 0.7571, 0.8363, 0.7195], ["O", 0.555, 0.8137, 0.3584], ["O", 0.8496, 0.1037, 0.6439], ["O", 0.3391, 0.3355, 0.7513], ["Al", 0.8975, 0.739, 0.6241], ["O", 0.1971, 0.8655, 0.5254], ["Al", 0.6563, 0.2253, 0.5583], ["Al", 0.3329, 0.3109, 0.8196], ["Al", 0.0643, 0.5269, 0.6971], ["Al", 0.1225, 0.6271, 0.8245], ["N", 0.6757, 0.4776, 0.3343], ["N", 0.6521, 0.1904, 0.3231], ["Al", 0.4455, 0.6572, 0.8577], ["N", 0.6972, 0.0892, 0.7225], ["Al", 0.8346, 0.5718, 0.5319], ["Al", 0.8824, 0.7608, 0.7328], ["O", 0.4226, 0.3771, 0.4478], ["Al", 0.4503, 0.1599, 0.7991], ["O", 0.0636, 0.6068, 0.7575], ["O", 0.2054, 0.3576, 0.5859], ["Al", 0.4265, 0.4135, 0.2604], ["O", 0.3319, 0.944, 0.603], ["N", 0.0042, 0.9941, 0.3738], ["Al", 0.7865, 0.2856, 0.3837], ["Al", 0.3131, 0.1674, 0.2947], ["Al", 0.4947, 0.9788, 0.7203], ["N", 0.239, 0.2925, 0.2772], ["N", 0.0791, 0.8961, 0.7382], ["N", 0.5361, 0.0633, 0.8161], ["N", 0.5882, 0.3931, 0.6768], ["N", 0.3718, 0.1682, 0.3647], ["Al", 0.755, 0.4683, 0.7126], ["Al", 0.8779, 0.3276, 0.8712], ["O", 0.6282, 0.1286, 0.6151], ["O", 0.9838, 0.9896, 0.8265], ["Al", 0.071, 0.5451, 0.3389], ["Al", 0.5162, 0.3379, 0.3938], ["O", 0.8687, 0.6468, 0.6821], ["N", 0.0457, 0.6764, 0.3074], ["O", 0.2404, 0.5689, 0.3308], ["Al", 0.092, 0.0337, 0.6884], ["N", 0.9654, 0.4369, 0.3886], ["Al", 0.159, 0.4615, 0.5551], ["Al", 0.5168, 0.369, 0.5083], ["Al", 0.4207, 0.7071, 0.3165], ["Al", 0.8838, 0.0044, 0.6007], ["Al", 0.7011, 0.4461, 0.8146], ["Al", 0.1757, 0.7994, 0.7497], ["Al", 0.1969, 0.315, 0.7095], ["O", 0.8695, 0.2316, 0.9258], ["O", 0.0195, 0.3461, 0.2325], ["O", 0.2208, 0.1136, 0.5571], ["O", 0.7264, 0.3435, 0.7657], ["N", 0.8232, 0.7604, 0.2896], ["Al", 0.3259, 0.0351, 0.5474], ["Al", 0.4939, 0.9466, 0.6068], ["N", 0.7397, 0.6842, 0.4051], ["Al", 0.3836, 0.884, 0.8239], ["Al", 0.9359, 0.2525, 0.5202], ["O", 0.1915, 0.911, 0.4248], ["Al", 0.6592, 0.6411, 0.338], ["O", 0.4338, 0.121, 0.7298], ["Al", 0.3206, 0.6512, 0.6426], ["O", 0.0529, 0.474, 0.8672], ["Al", 0.2181, 0.8292, 0.2988], ["N", 0.1732, 0.3029, 0.383], ["N", 0.2617, 0.6943, 0.453], ["O", 0.7808, 0.4093, 0.8647], ["N", 0.2818, 0.6028, 0.8182], ["N", 0.2529, 0.2057, 0.6657], ["Al", 0.6345, 0.6773, 0.4666], ["O", 0.4616, 0.3789, 0.5727], ["Al", 0.285, 0.2651, 0.5992], ["Al", 0.8556, 0.605, 0.2976], ["N", 0.5111, 0.0073, 0.4229], ["O", 0.349, 0.7862, 0.2666], ["N", 0.4932, 0.1806, 0.5179], ["Al", 0.6411, 0.9454, 0.4063], ["Al", 0.1734, 0.7573, 0.5895], ["Al", 0.0747, 0.0511, 0.5155], ["Al", 0.596, 0.6949, 0.5763], ["O", 0.8043, 0.4542, 0.2542], ["Al", 0.8083, 0.8886, 0.2464], ["N", 0.8816, 0.4019, 0.6728], ["Al", 0.1936, 0.4399, 0.8554], ["N", 0.3562, 0.8231, 0.7534], ["N", 0.4689, 0.5626, 0.3055], ["N", 0.4341, 0.8133, 0.8863], ["Al", 0.2236, 0.33, 0.4489], ["N", 0.0212, 0.1441, 0.7295], ["Al", 0.7579, 0.1015, 0.3114], ["O", 0.5028, 0.6598, 0.5148], ["Al", 0.3721, 0.7247, 0.5131], ["Al", 0.0751, 0.5277, 0.4494], ["N", 0.3656, 0.4658, 0.878], ["Al", 0.0775, 0.7945, 0.4752], ["Al", 0.2654, 0.4186, 0.3316], ["Al", 0.8665, 0.8733, 0.4249], ["O", 0.9741, 0.3815, 0.5694], ["O", 0.4893, 0.6397, 0.6305], ["Al", 0.988, 0.1662, 0.3713], ["O", 0.1681, 0.1479, 0.4614], ["Al", 0.3321, 0.6372, 0.7511], ["N", 0.7366, 0.4087, 0.5732], ["O", 0.5131, 0.3379, 0.8205], ["O", 0.2793, 0.1207, 0.8205], ["O", 0.6109, 0.7355, 0.8345], ["N", 0.6776, 0.5454, 0.494], ["Al", 0.7094, 0.1756, 0.7842], ["N", 0.9504, 0.6023, 0.4703], ["O", 0.9459, 0.1944, 0.308], ["N", 0.4739, 0.2792, 0.2568], ["Al", 0.58, 0.7576, 0.6848], ["O", 0.9862, 0.0238, 0.2526], ["O", 0.7186, 0.8823, 0.5708], ["H", 0.6091, 0.9386, 0.2438], ["H", 0.3312, 0.7474, 0.2325], ["H", 0.8713, 0.4339, 0.2377], ["H", 0.0715, 0.4034, 0.204], ["H", 0.8473, 0.137, 0.9189], ["H", 0.3981, 0.4364, 0.9095], ["H", 0.3587, 0.7919, 0.913], ["H", 0.525, 0.8937, 0.9005]]}, "definitions": "The barrier for holes is the channel's valence edge less the insulator's, and that for electrons is the insulator's conduction edge less the channel's. By our own rule, the glass's valence edge passes over one filled level for every 20 anions, which in oxides usually puts it 0.2 to 0.7 eV under the highest, and with nitrogen can put it further. Its conduction edge passes over up to as many empty levels that are spread over fewer than ten atoms.", "run_times": ["r²SCAN and HSE06 on the channel in our DFT code, 2 runs (3 to 12 atoms): 8 to 30 s each on 16 vCPUs (AMD EPYC, Intel Xeon).", "melt, quench and vibrations of the glass with PET-MAD, 6 runs (132 atoms): 2,852 to 2,933 s each on 4 vCPUs (AMD EPYC).", "r²SCAN relaxation of the glass in our DFT code, 6 runs (132 atoms): 133 to 817 s each on 16 vCPUs (AMD EPYC, Intel Xeon).", "levels of the glass in our DFT code, once with HSE06 and twice with dielectric-dependent PBE0, 6 runs (132 atoms): 118 to 254 s each on 16 vCPUs (AMD EPYC, Intel Xeon).", "melt and quench of the film with PET-MAD, 16 runs (163 atoms): 1,127 to 2,850 s each on 4 vCPUs (AMD EPYC, Intel Xeon).", "relaxation of the sheet on the film with PET-MAD and D3, 16 runs (199 atoms): 356 to 459 s each on 4 vCPUs (Intel Xeon).", "r²SCAN+rVV10 relaxation of the stack in our DFT code, 16 runs (199 atoms): 49 to 370 s each on 16 vCPUs (AMD EPYC, Intel Xeon)."]}